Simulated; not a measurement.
{"formula": "MgPd2Ga2", "space_group": "C2/c", "property": "optical response and colour of a metal", "method": {"name": "r²SCAN", "program": "dft", "known_error": "In our tests on 21 metals, its reflectance near 633 nm missed the measured one by 4 percentage points in the median, but by 19 to 28 in copper, TiN and AuAl₂, and in an earlier test by 38 in VN."}, "notes": ["The spectrum is that of independent particles, without local fields or spin–orbit coupling. The free electrons' damping isn't calculated, but taken as 0.1 eV. The transitions between bands are smeared by 0.1 eV, and their lifetimes, which would smooth peaks and dips, are left out.", "A reflectance is a flat surface's at normal incidence, and the colour is that of its mirror reflection in daylight. They and ε are means over polarisations. The film is free-standing and has that mean ε, and the sunlight is AM1.5G. The sphere is far smaller than the wavelength, and a value for a range is a mean over photon energy.", "The lowest plasmon is taken as the first energy at which ε₁ rises through zero with an ε₂ under 2, or under 5 if that zero is sharp. The strongest peak of energy loss can lie far higher. Over 8 eV ε₁ often grazes zero, so the plasmon can be many eV wide, and another zero could have counted. Its energy hasn't been tested against measurement."], "values": {"unscreened_plasma_energy_of_free_electrons_eV": 4.72, "least_unscreened_plasma_energy_over_polarisations_eV": 4.22, "polarisation_of_plasmon_and_onset": "in the direction in which the crystal conducts best", "lowest_plasmon_eV": 14.14, "interband_onset_eV": null, "reflectance_percent": {"450 nm": 51, "550 nm": 57, "633 nm": 61, "650 nm": 62}, "permittivity_at_633_nm": {"ε1": -8.1, "ε2": 14}, "interband_ε2": {"0.5 eV": 88, "0.75 eV": 71, "1 eV": 43, "1.25 eV": 35, "1.5 eV": 21, "2 eV": 13, "3 eV": 10, "5 eV": 6.6}, "plasmonic_quality_−ε1/ε2_at_633_nm": 0.59, "colour_CIELAB": {"L*": 80, "a*": 0, "b*": 6, "C*": 6}, "sunlight_absorbed_by_an_opaque_piece_percent": 35, "daylight_through_a_10_nm_film_percent": 32, "width_of_hyperbolic_range_eV": 0.0, "absorption_of_a_small_sphere_in_water_um2_per_um3": {"400 to 700 nm": 19, "700 to 1350 nm": 4.7}, "mean_interband_ε2_from_800_to_2500_nm": 49}, "structure": {"cell": {"a": 7.482, "b": 6.486, "c": 6.8, "beta": 103.86}, "sites": [["Mg", "4e", 0, 0.1414, 0.25], ["Pd", "8f", 0.1541, 0.2239, 0.6607], ["Ga", "8f", 0.1693, 0.4351, 0.9825]], "relaxed_in": "r²SCAN", "starting_structure": "a calculated one from the Alexandria database"}, "ground_state": {"method": "r²SCAN", "program": "dft", "energy_above_hull_meV_per_atom": 28, "magnetic_order": "none"}, "notes_on_the_results": {"notes": ["The free electrons' plasma energy is 4.72 eV (5.4 along b, 4.4 at 38° from c and 4.2 at 24° from a). The plasmon is given for light polarised in the direction in which the crystal conducts best. With the transitions between bands, the lowest plasmon lies at 14.14 eV, where that polarisation's ε₁ rises through zero and ε₂, with the free electrons' part, is 1.1.", "For light polarised in the direction in which the crystal conducts best, the ε₂ of the transitions between bands is already over 1 at 0.3 eV, the lowest energy that is looked at, so no onset is given. A clear window, in which it stays under 1 just above the plasmon, is looked for only where the plasmon lies under 5 eV.", "At 633 nm, by axis, ε is −18 + 15i along b, −7.0 + 14i at 42° from c and 1.2 + 13i at 28° from a. Depending on the polarisation, the reflectance runs from 46 to 77%, a contrast of 31 points.", "The absorption of a small sphere of it in water has no strong, clear peak between 0.5 and 5 eV, but rises to 76 μm² per μm³ by 5 eV. The sphere's plasmon needs ε₁ near −3.5 and a small ε₂.", "From 1.77 eV to 3.54 eV, ε₁ is negative for one polarisation and positive for another. But to count as hyperbolic it has to be larger in size than ε₂ in both, and no such range is 0.05 eV wide. Within that stretch it comes nearest at 2.92 eV, where ε is −5.7 + 8.2i along b and 4.7 + 12i at 32° from c."]}, "run_times": {"this_property": ["r²SCAN single point with independent-particle optics (10 atoms, 405 k-points, 142 bands, k·p interpolation between the k-points): 73 s on 16 vCPUs (AMD EPYC)."]}}